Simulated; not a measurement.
{"formula": "ScInO3", "space_group": "R-3", "property": "dielectric response", "method": {"name": "r²SCAN perturbation theory, at 0 K", "program": "dft", "known_error": "In our tests against measurements, in r²SCAN, electronic permittivities under 5, in transition metals' compounds, were typically 10% off (4 crystals), and static ones under 20 were 4% off (85, mostly measured at room temperature)."}, "notes": ["The indices and the reflectance, at normal incidence, hold well below the gap and above the vibrations, and the polarisability is by Clausius and Mossotti's relation. A single permittivity is a mean over directions, and the single index and the reflectance follow from the mean electronic permittivity. The principal indices are listed lowest first, and the birefringence is their spread.", "Tensors have x along a and y in the plane of a and b, and a Born tensor is that of the atom at its site's listed position, with a row for each direction of the field.", "The listed frequencies are harmonic, at Γ and transverse, with each degenerate set given once. Stability away from Γ wasn't calculated.", "The remaining notes are on the crystal's structure and ground state.", "The gap in r²SCAN is typically 20 to 30% too narrow, by our tests."], "values": {"static_permittivity": 14.9, "electronic_permittivity": 4.32, "ionic_permittivity": 10.6, "refractive_index": 2.08, "principal_refractive_indices": [2.036, 2.098, 2.098], "birefringence": 0.062, "reflectance_below_the_gap": 0.123, "electronic_polarisability_Å3_per_formula_unit": 7.65, "static_permittivity_tensor": [[14.4, 0, 0], [0, 14.4, 0], [0, 0, 16.0]], "electronic_permittivity_tensor": [[4.4, 0, 0], [0, 4.4, 0], [0, 0, 4.14]], "born_charges_e": [{"site": "Sc", "mean": 3.84, "tensor": [[3.99, -0.06, 0], [0.06, 3.99, 0], [0, 0, 3.52]]}, {"site": "In", "mean": 3.41, "tensor": [[3.42, 0.05, 0], [-0.05, 3.42, 0], [0, 0, 3.4]]}, {"site": "O", "mean": -2.42, "tensor": [[-2.21, -0.02, -0.53], [-0.02, -2.73, -0.24], [-0.57, -0.33, -2.31]]}], "infrared_active_frequencies_cm-1": [216, 255, 311, 341, 409, 478, 485, 570], "permittivity_that_each_adds": [0.09, 2.72, 3.28, 0.59, 3.07, 0.64, 0.21, 0.0], "other_optical_frequencies_cm-1": [143, 195, 241, 271, 320, 374, 408, 481, 559, 632], "highest_polar_longitudinal_frequency_cm-1": 672}, "structure": {"cell": {"a": 5.418, "c": 14.408}, "sites": [["Sc", "6c", 0, 0, 0.1455], ["In", "6c", 0, 0, 0.3579], ["O", "18f", 0.0082, 0.3029, 0.7519]], "relaxed_in": "r²SCAN", "starting_structure": "a calculated one from the Open Quantum Materials Database"}, "ground_state": {"method": "r²SCAN", "program": "dft", "energy_above_hull_meV_per_atom": 37, "magnetic_order": "none"}, "notes_on_the_results": {"notes": ["Of the 10.6 that the ions add to the mean permittivity, 3.28 comes from the vibration at 311 cm⁻¹ (kinetic energy 81% O and 18% Sc), 3.07 from that at 409 cm⁻¹ (87% O and 11% Sc) and 2.72 from that at 255 cm⁻¹ (68% O and 31% In). The polar vibrations' mean frequency, weighted by what each adds and taken over inverse squares, is 320 cm⁻¹.", "The lowest optical vibration's kinetic energy is 93% In, and the highest one's 100% O.", "The structure's symmetry forbids piezoelectricity."]}, "run_times": {"this_property": ["r²SCAN DFPT Γ-point phonons, permittivity and Born charges with their ground state (10 atoms, 98 k-points, further k-points of its own for the field's response): 34 s on 4 vCPUs (Intel Xeon Platinum 8488C)."]}}